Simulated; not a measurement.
{"formula": "Ba6TlSb2I3", "space_group": "C2/m", "property": "orbital make-up of the electronic states", "method": {"name": "r²SCAN+rVV10, with Löwdin's projections of the states", "program": "our DFT code", "known_error": "In our tests on 61 crystals, our DFT code and VASP agreed within 0.05 eV on a centre and 1 point on a share nine times in ten, but another choice of orbitals often changes a share by 10 to 60% of itself, and typically moves a centre by 0.1 eV, or by 0.3 for an early metal's d and 0.7 for a metal's p."}, "notes": ["Our DFT code projects the states on free atoms' orbitals, made orthogonal by Löwdin's method, and our own script averages over energy, so counts and shares are approximate.", "A shell's centre is the mean energy of the middle 80% of its filled states, over all its element's atoms, and its marks are the means around their 10% and 90% points. Its count includes its share of the bonds, so a formally empty shell has one too.", "Energies are from the valence-band top, and states are counted down to −17 eV. A shell may have gaps between its marks, so its centre is a mean and needn't be a level. Weight in a distant band can pull a mark far out, and the centre too.", "The shares of the highest filled and the lowest empty state are means over any states that are degenerate with them. Those within 0.3 eV can differ, since a flatter band nearby can outweigh that state.", "The rest of the states lies in shells that aren't named, such as most elements' outer s, or in no orbital, as between the atoms. Most metals' empty p shells aren't projected on, so their neighbours' counts and shares take in part of that weight.", "The empty d shell of Ba is projected on for the shares, and not for the counts.", "The d shell of Ba is wide enough to take in part of the neighbours' states, so its weight in the filled states can be too high.", "These states are calculated without spin–orbit coupling, which would split Ba 5p, I 5p, Sb 5p and Tl 6p.", "The remaining notes are on the crystal's structure and ground state.", "r²SCAN+rVV10 can choose the wrong magnetic order, or give one to a crystal that really has none."], "caution": "The crystal's structure or ground state is in some doubt; see the notes after the results.", "values": {"filled_shells": {"Ba 5p": {"electrons_per_atom": 6.0, "centre_eV": -14.34, "lower_mark_eV": -14.6, "upper_mark_eV": -14.1}, "Tl 6s": {"electrons_per_atom": 1.7, "centre_eV": -6.19, "lower_mark_eV": -6.7, "upper_mark_eV": -5.4}, "Tl 6p": {"electrons_per_atom": 3.2, "centre_eV": -0.57, "lower_mark_eV": -3.6, "upper_mark_eV": -0.1}, "Sb 5s": {"electrons_per_atom": 1.8, "centre_eV": -8.3, "lower_mark_eV": -8.7, "upper_mark_eV": -8.2}, "Sb 5p": {"electrons_per_atom": 5.0, "centre_eV": -1.51, "lower_mark_eV": -2.0, "upper_mark_eV": -1.1}, "I 5p": {"electrons_per_atom": 5.7, "centre_eV": -4.78, "lower_mark_eV": -5.1, "upper_mark_eV": -4.5}}, "shares_within_0.3_eV_of_the_valence_band_top_percent": {"Tl 6p": 48, "Ba 5d": 41, "I 5p": 2, "Sb 5p": 2, "the rest": 7}, "shares_within_0.3_eV_of_the_conduction_band_bottom_percent": {"Ba 5d": 70, "Tl 6p": 21, "Sb 5p": 2, "I 5p": 1, "the rest": 6}, "shares_of_the_highest_filled_state_percent": {"Tl 6p": 50, "Ba 5d": 39, "I 5p": 2, "Sb 5p": 1, "the rest": 7}, "shares_of_the_lowest_empty_state_percent": {"Ba 5d": 95, "the rest": 5}}, "structure": {"cell": {"a": 22.061, "b": 4.97, "c": 10.215, "beta": 104.31}, "sites": [["Ba", "4i", 0.1613, 0, 0.0995], ["Ba", "4i", 0.1745, 0, 0.566], ["Ba", "4i", 0.4955, 0, 0.7573], ["Tl", "2a", 0, 0, 0], ["Sb", "4i", 0.3354, 0, 0.6682], ["I", "2c", 0, 0, 0.5], ["I", "4i", 0.331, 0, 0.1676]], "relaxed_in": "r²SCAN+rVV10", "starting_structure": "a calculated one from the Alexandria database"}, "ground_state": {"method": "r²SCAN+rVV10", "program": "our DFT code", "energy_above_hull_meV_per_atom": 41, "magnetic_order": "antiferromagnetic"}, "notes_on_the_results": {"notes": ["The highest energy at which Ba 5p holds most of the states is −13.93 eV, and the next band begins 2.20 eV above that.", "The remaining notes are on the crystal's structure and ground state.", "The ground state's band edges weren't searched for again with spin–orbit coupling, so its gap with that may be too wide.", "In r²SCAN+rVV10, a gap as narrow as this crystal's is often half the real one, or less."]}, "run_times": {"this_property": ["Our DFT code, r²SCAN+rVV10 single point with density of states, 2 runs (24 atoms, 36 k-points, 252-point k-mesh for the density of states, spin-polarised): 12 to 13 min each on 16 vCPUs (Intel Xeon).", "Of these, the runs added for the analysis of the shells (methods run: r²SCAN+rVV10) used 3.1 vCPU-hours.", "Of these, the runs added for the analysis of the band edges (methods run: r²SCAN+rVV10) used 3.4 vCPU-hours.", "A calculation may also rest on runs that weren't added for it."]}}